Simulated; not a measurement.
{"formula": "NbVFe", "space_group": "Amm2", "property": "magnetic ground state among collinear orders", "method": {"name": "r²SCAN", "program": "dft", "known_error": "On metals of V to Ni other than oxides and halides in our tests, it told rightly whether a magnet has a net moment or is an antiferromagnet in 82 of 96, made strong magnets' net moments 14% too large on average, and gave moments to 13 of 22 that have no magnetic order. Its competing phases and elements may have used any of our builds. Put on one zero, their energies agreed within 0.13 meV per atom in nine of ten, but about one magnetic run in fifty ended in another state."}, "notes": ["The moments are spins alone, and a site's is that within a sphere whose radius is about 0.4 of its atom's shortest bond.", "A label such as Nb1 counts that element's sites, in the structure's order.", "r²SCAN puts the magnetic metals Cr, Fe and Co too low in energy beside many of their compounds, so one that has been made can seem unstable, most of all where that element is among its competing phases.", "Plain r²SCAN's moments in the antiferromagnetic metals that we tested were about right where the measured ones are large, but 1 to 2 μB too high where those are about 2 μB or less. Plain r²SCAN also gives moments, small or large, to many metals that have no magnetic order."], "caution": "Some of these results are doubtful; see the notes after them.", "structure": {"cell": {"a": 8.091, "b": 4.969, "c": 8.565}, "sites": [["Nb", "4c", 0.1924, 0, 0], ["Nb", "4c", 0.3112, 0, 0.3326], ["V", "2a", 0, 0, 0.4945], ["V", "2b", 0.5, 0, 0.8274], ["V", "4d", 0, 0.2486, 0.2482], ["Fe", "4c", 0.253, 0, 0.6615], ["Fe", "4e", 0.5, 0.2455, 0.0753]], "relaxed_in": "r²SCAN", "starting_structure": "a guess, made by putting other elements into another crystal's structure, and relaxing or resizing it with learned potentials"}, "values": {"magnetic_order": "antiferromagnetic", "kind_of_order_is_decided_in_this_method": true, "net_moment_μB_per_formula_unit": 0.0, "site_moments_μB": {"Nb1": [0.03, -0.03], "V2": [1.15, -1.15], "Fe1": [2.28, -2.28], "Fe2": [2.49, -2.49]}, "list_of_orders": [{"order": "the ground state's order (spins opposed in all of the Fe1–V2 pairs at 2.44 Å, none of the Fe2–Fe2 pairs at 2.45 Å, all of the Fe2–V2 pairs at 2.45 Å and all of the Fe1–Fe1 pairs at 4.10 Å)", "energy_meV_per_magnetic_atom": -9.7}, {"order": "spins opposed in all of the Fe1–V2 pairs at 2.44 Å, none of the Fe2–Fe2 pairs at 2.45 Å, none of the Fe2–V2 pairs at 2.45 Å and all of the Fe1–Fe1 pairs at 4.10 Å (0.3 μB on V)", "energy_meV_per_magnetic_atom": -3.3}, {"order": "spins opposed in all of the Fe1–V2 pairs at 2.44 Å, none of the Fe2–Fe2 pairs at 2.45 Å, all of the Fe2–V2 pairs at 2.45 Å and none of the Fe1–Fe1 pairs at 4.10 Å", "energy_meV_per_magnetic_atom": 0}]}, "ground_state": {"method": "r²SCAN", "program": "dft", "energy_above_hull_meV_per_atom": 6}, "notes_on_the_results": {"notes": ["By their coarse meshes of k-points, the list's energies can be several meV off.", "Spins are opposed in all of the Fe2–V2 pairs at 2.45 Å and in all of the Fe1–V2 pairs at 2.45 Å.", "This is the lowest state found from 28 collinear starts. The list's distances and energies, per magnetic atom, are from rougher runs with fewer k-points, on the structure relaxed from parallel spins. With the two compared states relaxed and with the full k-points, this state lies 11.9 meV per magnetic atom below the state that parallel spins led to. Some spins of a parallel start turned over by themselves, so there is no relaxed parallel state to compare with. The list leaves out further states, from +8.7 up. The atoms that count as magnetic here are 1/4 of the V and all of the Fe."]}}